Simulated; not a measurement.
{"formula": "Sr3(BO3)2", "space_group": "R-3c", "property": "Seebeck coefficient against doping and temperature", "of": {"carriers": "electrons"}, "method": {"name": "Boltzmann equation at a constant relaxation time, on HSE06's bands with spin–orbit coupling, as our own script fitted them to its levels and r²SCAN's", "program": "The DFT code and BoltzTraP2 26.3.1"}, "notes": ["BoltzTraP2 interpolated the bands from 83 k-points that symmetry leaves distinct, and misses further points near the edges by about 2 meV.", "Each mass is that of one parabolic band with as many electrons and the same conductivity or Seebeck coefficient.", "The values without an axis are for grains of all orientations side by side.", "While one sign of carrier conducts, the coefficient depends on how the relaxation time changes with energy, and not on its length. The second set of values has scattering in proportion to the density of states, which in doped crystals missed measurements by more, nearly always falling short, and sometimes had the wrong sign.", "The highest power factor is sought among the dopings of 10¹⁷ to 10²¹ per cm³ that give the coefficient the carriers' own sign, and leave the Fermi level within 0.5 eV of the gap.", "Doping only moves the Fermi level in the static crystal's bands, which is crude at 10²¹ per cm³. Phonon drag and polarons are left out, and whether the crystal can be so doped or so heated isn't calculated.", "The remaining notes are on the crystal's structure and ground state.", "The gap in r²SCAN is typically 20 to 30% too narrow, by our tests."], "caution": "Some of these results are doubtful; see the notes after them.", "structure": {"cell": {"a": 9.055, "c": 12.534}, "sites": [["Sr", "18e", 0.3547, 0, 0.25], ["B", "12c", 0, 0, 0.1156], ["O", "36f", 0.01, 0.1581, 0.3857]], "relaxed_in": "r²SCAN", "starting_structure": "a measured one from the Crystallography Open Database"}, "values": {"net_doping_per_cm3": [1e+18, 1e+19, 1e+20, 1e+21], "seebeck_coefficient_microvolt_per_K": {"300 K": [-397, -207, -66, null], "600 K": [-488, -292, -120, null], "900 K": [-542, -345, -162, null]}, "seebeck_coefficient_with_scattering_by_density_of_states_microvolt_per_K": {"300 K": [-348, -164, -42, null], "600 K": [-439, -245, -83, null], "900 K": [-491, -295, -118, null]}, "seebeck_coefficient_by_axis_microvolt_per_K": {"a": {"300 K": [-397, -207, -65, null], "600 K": [-487, -291, -119, null], "900 K": [-540, -343, -160, null]}, "c": {"300 K": [-398, -208, -66, null], "600 K": [-489, -294, -121, null], "900 K": [-544, -347, -164, null]}}, "conductivity_over_relaxation_time_1e18_per_ohm_m_s": {"300 K": [0.06, 0.6, 5.7, null], "600 K": [0.058, 0.58, 5.6, null], "900 K": [0.057, 0.56, 5.5, null]}, "conductivity_over_relaxation_time_by_axis_1e18_per_ohm_m_s": {"a": {"300 K": [0.05, 0.5, 4.7, null], "600 K": [0.049, 0.48, 4.6, null], "900 K": [0.047, 0.47, 4.5, null]}, "c": {"300 K": [0.079, 0.79, 7.7, null], "600 K": [0.078, 0.77, 7.5, null], "900 K": [0.076, 0.76, 7.4, null]}}, "fermi_level_above_the_conduction_band_bottom_eV": {"300 K": [-0.05, 0.02, 0.16, null], "600 K": [-0.16, -0.04, 0.14, null], "900 K": [-0.29, -0.11, 0.12, null]}, "conductivity_mass_in_electron_masses": {"300 K": [0.47, 0.47, 0.49, null], "600 K": [0.48, 0.49, 0.5, null], "900 K": [0.5, 0.5, 0.51, null]}, "seebeck_mass_in_electron_masses": {"300 K": [0.47, 0.47, 0.48, null], "600 K": [0.48, 0.48, 0.48, null], "900 K": [0.48, 0.48, 0.49, null]}, "highest_power_factor_over_relaxation_time_1e10_W_per_m_K2_s": {"300 K": 2.9, "600 K": 8.1, "900 K": 15}, "doping_at_that_power_factor_per_cm3": {"300 K": 3e+19, "600 K": 8e+19, "900 K": 2e+20}, "seebeck_coefficient_at_that_power_factor_microvolt_per_K": {"300 K": -128, "600 K": -134, "900 K": -132}, "gap_of_these_bands_eV": 6.29}, "ground_state": {"method": "r²SCAN", "program": "dft", "energy_above_hull_meV_per_atom": 0, "magnetic_order": "none"}, "notes_on_the_results": {"notes": ["The bands are r²SCAN's, corrected by a fit to HSE06's own levels at 36 k-points. Near the edges the fit misses a point that is left out of it by about 4 meV, on average.", "The bands have a gap of 6.29 eV, against a gap of 5.19 eV in r²SCAN with spin–orbit coupling.", "Within 0.3 eV of their bottom, the conduction bands have minima at Γ (one valley).", "A null Seebeck coefficient at one doping is where the Fermi level would lie over 0.5 eV beyond the gap, which wasn't calculated."], "on_the_method": {"known_error": "In our only tests with gaps over 1 eV in r²SCAN, on three oxides and TiCoSb, whose gaps reach 2.2 eV, it fell short of all 14 measured coefficients, typically by a third."}}, "run_times": {"this_property": ["r²SCAN+SOC single point with band energies, 4 runs (22 atoms, 32 k-points): from 14 s (bands at 6 k-points) to 40 s (bands at 70 k-points) on 16 vCPUs (AMD EPYC), summing to 1.7 min.", "Gaussian-process model of a hybrid's correction to the bands, 3 runs: 1 to 2 s each on 4 vCPUs (AMD EPYC), summing to 5 s.", "HSE06+SOC single point with band energies, 4 runs (22 atoms, 3×3×3 k-mesh, light settings): from 1.7 min to 2.6 min (both of those: bands at 9 k-points) on 32 vCPUs (AMD EPYC), summing to 9.2 min.", "BoltzTraP2, band interpolation and Boltzmann transport (22 atoms, 18 bands, 83 irreducible k-points): 4 s on 4 vCPUs (AMD EPYC).", "BoltzTraP2, band interpolation and search for valleys (22 atoms, 18 bands, 83 irreducible k-points): 2 s on 4 vCPUs (AMD EPYC).", "Together these used 5.4 vCPU-hours."]}}